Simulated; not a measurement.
{"formula": "Rb2NaRhF6", "space_group": "Fm-3m", "property": "lattice thermal conductivity", "of": {"temperature_K": 600}, "method": {"name": "the phonons' Boltzmann equation with three-phonon, four-phonon and isotope scattering, and wave-like tunnelling between branches, on forces from r²SCAN", "program": "The DFT code, phono3py 4.13 and FourPhonon 1.3, with our own scripts for the force constants", "known_error": "In our tests near 300 K, some in PBEsol, crystals that were too anharmonic for this method or had imaginary modes came out at 0.3 to 4 times the measured value."}, "notes": ["Wavevectors q are in the reciprocal axes of the conventional cell.", "The remaining notes are on the crystal's structure and ground state.", "In our tests on compounds of Rh, Ir, Pd, Pt or Au with oxygen or a halogen, the gap in r²SCAN was typically 30 to 50% narrower than HSE06's, which may itself be too wide."], "caution": "Some of these results are doubtful; see the notes after them.", "structure": {"cell": {"a": 8.467}, "sites": [["Rb", "8c", 0.25, 0.25, 0.25], ["Na", "4a", 0, 0, 0], ["Rh", "4b", 0.5, 0.5, 0.5], ["F", "24e", 0.2653, 0, 0]], "relaxed_in": "r²SCAN", "starting_structure": "a measured one from the Crystallography Open Database"}, "values": {"conductivity_W_per_m_K": null}, "ground_state": {"method": "r²SCAN", "program": "dft", "energy_above_hull_meV_per_atom": 0, "magnetic_order": "none"}, "notes_on_the_results": {"notes": ["The conductivity isn't settled, since at 600 K the calculated widths of its phonons are on average 13.4% of their frequencies, and we trust this perturbation theory only up to 8%. Without four-phonon scattering, whose calculated rates are unsure once they are so high, the mean width would be 4.9%. The fitted force constants give no imaginary phonon.", "The solution itself came to 0.95 W/(m K), as a mean over directions. That and the figures below may be far off, and count as no values. In our tests, crystals that were too anharmonic mostly came out at 0.4 to 0.9 times their measured conductivities, but CuI at 4 times. The force constants were fitted to the forces in 52 randomly displaced supercells, with Born charges found by perturbation theory with r²SCAN.", "The heat capacity is 2.63 MJ/(m³ K). In displacements as large as classical thermal motion's, the cubic forces are 30% of the harmonic ones. The strongest bonds set that figure, which says little of a loosely held atom. Over all the modes, most of which carry little heat, the phonons' widths are on average 13.4% of their frequencies, and would be 4.9% without four-phonon scattering. Four-phonon collisions make 35% of the scattering of those that carry the heat.", "Half of the heat is carried by phonons below 50 cm⁻¹, and nine tenths below 103, in a spectrum that reaches 566 and whose widest gap runs from 286 to 495. Half is carried by free paths of over 7.1 nm, in modes that hold 1.00% of the heat capacity. Half is carried by phonons that are faster than 2.2 km/s, and half by those that live longer than 2.7 ps. These medians follow whichever modes still carry the heat, so more scattering can raise them.", "By frequency, in steps of 25 cm⁻¹ from zero, the shares of the heat are 10, 41, 35, 5, 3, 1, 0, 0, 1 and 2%, with 4% above 250. By branch, counted from the lowest at each wavevector, the first 6 carry 29, 27, 30, 1, 1 and 0%, and the other 24 together 12%.", "These are the 8 modes with the largest shares of the heat on this mesh of 729 wavevectors, each with its number of equivalent wavevectors, its frequency, speed and lifetime, and their joint share: branch 3 at q = (1/9, 1/9, 1/9), ×8, 32 cm⁻¹, 4.0 km/s, 7.1 ps, 9.4%; branch 3 at q = (2/9, 0, 0), ×6, 39 cm⁻¹, 4.2 km/s, 4.5 ps, 4.5%; branch 3 at q = (1/3, 1/9, 1/9), ×24, 60 cm⁻¹, 3.4 km/s, 2.2 ps, 4.5%; branch 2 at q = (1/3, 1/9, 1/9), ×24, 35 cm⁻¹, 2.4 km/s, 3.9 ps, 3.8%; branch 3 at q = (2/9, 2/9, 0), ×12, 51 cm⁻¹, 3.7 km/s, 2.9 ps, 3.7%; branch 1 at q = (1/3, 1/9, 1/9), ×24, 34 cm⁻¹, 2.2 km/s, 3.8 ps, 3.3%; branch 1 at q = (1/9, 1/9, 1/9), ×8, 20 cm⁻¹, 2.5 km/s, 5.8 ps, 3.1%; branch 2 at q = (1/9, 1/9, 1/9), ×8, 20 cm⁻¹, 2.5 km/s, 5.8 ps, 3.1%. The modes nearest Γ also stand for the longer waves that the mesh misses, so their shares, and those of the lowest frequencies, depend on the mesh. The four-phonon rates are sampled at random, so the lifetime and share of a mode that is scattered mostly that way can be far off.", "It would be 65% higher without four-phonon scattering, the same with one isotope of each element, and the same by relaxation times, which treat every collision as resisting the flow. Tunnelling between modes gives 30% of it, or 0.28 W/(m K), which is left out of the shares of the heat above. Our own correction for the longest sound waves, which phono3py's mesh samples poorly, gives 9% of the conductivity. In grains of 100 nm, whose walls scatter every phonon, it is 0.88 W/(m K), or 93% as much. That includes 0.28 W/(m K) of tunnelling, which was calculated again with the walls' scattering added to the modes' widths. Of the heat in those grains, tunnelling aside, half is carried below 51 cm⁻¹ and nine tenths below 110, and the lowest three branches carry 85%. Tunnelling isn't calculated again for the mean values without four-phonon scattering and with one isotope of each element, but is held at 0.28 W/(m K).", "By the fitted force constants, the lowest optical mode at Γ is 85 cm⁻¹, with 100% of its kinetic energy on F; and the lowest mode of the waves that double the cell, at L, is 66 cm⁻¹, moving the atoms mostly across the wavevector, with 63% of its kinetic energy on Rb, 19% on F and 18% on Rh. A mode can be low because its atoms are heavy, so these shares needn't show which atom is held most loosely.", "At 600 K its phonons are strongly damped. Heat then also shifts their frequencies, which is left out, and can change the value by a third or more.", "A separate calculation of its harmonic spectrum, by frozen waves, found no imaginary mode at its own wavevectors."]}, "run_times": {"this_property": ["Drawing of randomly displaced supercells: 1 s on 4 vCPUs (AMD EPYC).", "r²SCAN single point, 46 runs: from 8 s (30 atoms, 2×2×2 k-mesh) to 20 s (40 atoms, 2×2×2 k-mesh) on 4 vCPUs (AMD EPYC), summing to 11 min.", "r²SCAN single point, 10 runs (50 atoms): from 7 s (2×2×2 k-mesh) to 16 s (12 k-points) on 16 vCPUs (AMD EPYC), summing to 1.8 min.", "r²SCAN DFPT permittivity and Born charges with their ground state (10 atoms, 5×5×5 k-mesh, further k-points of its own for the field's response): 18 s on 4 vCPUs (AMD EPYC).", "phono3py and FourPhonon, phonon Boltzmann transport with three-phonon scattering and randomly sampled four-phonon processes, after a fit of force constants to given forces (10 atoms, 729 three-phonon q-points): 42 s on 16 vCPUs (Intel Xeon).", "Together these used 86 vCPU-minutes."]}}